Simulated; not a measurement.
{"series": "the Si 2p line of Si that is bonded to three N and one O at an interface, from that of the Si there, by the stack", "what_changes": "the stack, and the atom's own place and strain", "about": "These values are gathered from the members' own records, and the series may have further members that aren't given here. A pair of members is compared in the methods that have both. The methods disagree on it if two put it in opposite orders, each by more than any stated margin, and it's otherwise too close to tell if one is within that margin. Signs are counted likewise. A percentage is null where the mean size is within the margin. Agreement between methods doesn't show that they're right.", "quantities": [{"quantity": "its shift, in eV", "methods_and_checks": ["XPS binding energies by ΔSCF in VASP 6.6.1, with plane waves to 420 eV and PAW potentials, in the screened hybrid HSE06, the meta-GGA r²SCAN and the GGA PBEsol, each self-consistent. A binding energy is the total energy with one core electron taken from one atom, less the ground state's, with the atoms held. The valence electrons relax about the hole. The hole is spherical and has no spin, and the other core electrons are frozen, so there are no multiplets, spin–orbit splittings, satellites or widths. The structures were relaxed beforehand in our DFT code's HSE06. The runs have the one k-point (¼, ¼, ¼). The electron leaves the cell, and the hole's periodic images are removed by this study's own solution of Komsa and Pasquarello's model, with the layers' calculated optical permittivities. That leaves a lone hole at its nearest interface, with the thick layer on each side going on for ever, and with any layer of under 8.5 Å between them as it is. No layer has free carriers. Each binding energy is calculated as a difference from the same line in a gas, and put on an absolute scale by the measured Si 2p at 107.3 eV in SiH₄ (as given in Ozaki, arXiv:1607.05544, 2016). A shift uses no measured value. The valence edge of Si is its bulk's, at the layer's middle in the clean stack, in each functional's own bands, and a crystal's includes spin–orbit coupling. Its distance from this cell's last filled level is our DFT code's, with r²SCAN's for PBEsol. A measurement from the Fermi level is higher by that level's height over the edge. Against measurements, this study's HSE06 values (r²SCAN's at metals) were off on average by 0.32 eV (28.4%) in 55 shifts of atoms at interfaces or defects (with the right sign in 50 of the 51 of 0.3 eV or more), 0.33 eV (12.1%) in 16 shifts between layers (with the right sign in 16 of the 16 of 0.3 eV or more) and 0.42 eV (42% of a typical shift of 1 eV) in 38 lines counted from another element's or from a metal's Fermi level. Our marks are 25% with nine right signs in ten for each of the first two groups, and 0.5 eV for the third. By those, the first misses. Without GeO₂'s values, whose miss led us to change Ge's PAW file, the first group was 0.29 eV (26.6%) off, and the first misses. 49 more measured values have no calculated one. A measured peak's assignment to a bonding is itself often inferred, and some were measured on another shell, as Ga's and Ge's 3d. Of the shifts in the first two groups, Si's 36 were 0.20 eV (10.8%) off. As a test of the frozen core, HSE06's shifts between gas molecules were set against all-electron ΔSCF in PySCF: Si 2p was, on average over 5 shifts, 0.26 eV (12%) too large. Each value is one atom's, in one small model, and atoms of one bonding differ by a few tenths of an eV in a glass. The core is frozen but for the hole."], "members": [{"member": "Si175 in a stack of HfO₂/nitrided SiO₂ on Si(001), 0.3 Å into the amorphous HfO₂ from interface 3", "HSE06": 1.99, "r²SCAN": 2.06, "PBEsol": 1.81}, {"member": "Si178 in a stack of Si₄O₅N₂ on Si(001), 1.0 Å into the amorphous Si₄O₅N₂ from interface 1", "HSE06": 2.31, "r²SCAN": 2.43, "PBEsol": 2.13}, {"member": "Si207 in a stack of Si₂N₂O on Si(001), 1.3 Å into the amorphous Si₂N₂O from interface 1", "HSE06": 2.83, "r²SCAN": 2.92, "PBEsol": 2.58}], "agreement": {"margin": 0.1, "all methods": {"on_each_member's_sign": {"agree": 3, "disagree": 0}, "on_each_pair's_order": {"agree": 3, "disagree": 0}}, "r²SCAN against HSE06": {"on_each_member's_sign": {"agree": 3, "disagree": 0}, "on_each_pair's_order": {"agree": 3, "disagree": 0}, "mean_difference": 0.0933, "mean_absolute_difference_as_percent_of_the_mean_size": 3.9, "mean_absolute_difference_in_changes_between_members_as_percent_of_their_mean_size": 6.0}, "PBEsol against HSE06": {"on_each_member's_sign": {"agree": 3, "disagree": 0}, "on_each_pair's_order": {"agree": 3, "disagree": 0}, "mean_difference": -0.203, "mean_absolute_difference_as_percent_of_the_mean_size": 8.6, "mean_absolute_difference_in_changes_between_members_as_percent_of_their_mean_size": 8.3}}}]}